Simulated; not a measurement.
{"formula": "CaNi5As3", "space_group": "Cmcm", "property": "plasma frequency and Fermi velocity", "method": {"name": "r²SCAN", "program": "The DFT code and BoltzTraP2 26.3.1", "known_error": "In our tests on 28 metals, its plasma frequencies missed the measured ones by 13% in the median and were mostly too high, most of all in the magnets Fe and FeSn, at 1.7 and 2.6 times the measured."}, "notes": ["BoltzTraP2 interpolated the bands from 404 irreducible k-points. The sums over the Fermi surface are at 300 K, without spin–orbit coupling. The plasma frequency is Drude's, unscreened. All electrons are taken to have one mean free path λ, which isn't calculated. Correlations that make electrons heavier are left out."], "values": {"plasma_frequency_eV": 2.45, "rms_fermi_velocity_1e5_m_per_s": 2.65, "resistivity_times_mean_free_path_1e-16_ohm_m2": 23.9, "lowest_plasma_frequency_eV": 2.03, "highest_plasma_frequency_eV": 2.91, "resistivity_times_mean_free_path_along_best_axis_1e-16_ohm_m2": 18.4, "resistivity_times_mean_free_path_along_worst_axis_1e-16_ohm_m2": 32.3}, "structure": {"cell": {"a": 3.676, "b": 12.1, "c": 11.729}, "sites": [["Ca", "4c", 0, 0.1618, 0.25], ["Ni", "4a", 0, 0, 0], ["Ni", "8f", 0, 0.194, 0.568], ["Ni", "8f", 0, 0.4524, 0.1443], ["As", "4c", 0, 0.8845, 0.25], ["As", "8f", 0, 0.3787, 0.5443]], "relaxed_in": "r²SCAN", "starting_structure": "a calculated one from the Alexandria database"}, "ground_state": {"method": "r²SCAN", "program": "dft", "energy_above_hull_meV_per_atom": 0, "magnetic_order": "none"}, "notes_on_the_results": {"notes": ["The plasma frequency is 2.91 eV along a, 2.32 along c and 2.03 along b, with a root mean square of 2.45. On their own k-mesh, these sums have 0.47 states per eV and atom at the Fermi level.", "The resistivity times λ is 18.4 × 10⁻¹⁶ Ω m² along a, 24.8 along c and 32.3 along b, with a harmonic mean of 23.9."]}, "run_times": {"this_property": ["r²SCAN single point with band energies, 5 runs (18 atoms, 192 k-points): from 14 s (bands at 68 k-points) to 1.8 min (bands at 320 k-points) on 16 vCPUs, summing to 5.1 min.", "BoltzTraP2, band interpolation and Boltzmann transport, 3 runs (18 atoms, 10 bands): from 5 s (68 irreducible k-points) to 6 s (404 irreducible k-points) on 4 vCPUs (AMD EPYC), summing to 16 s.", "Together these used 82 vCPU-minutes."]}}